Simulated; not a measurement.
{"material": "amorphous Y₀.₈Ca₀.₂O₁.₄ on GaN", "family": "amorphous insulators on GaN and silicon carbide", "design": {"channel": "GaN", "host": "Y", "guest": "Ca", "share": 0.2, "nitrogen": 0}, "what": "one cell of amorphous Y₀.₈Ca₀.₂O₁.₄", "formula": "Ca8Y32O56", "method": "Quenched from the melt with the learned potential PET-MAD, which also gave the vibrations, and relaxed with its cell in r²SCAN (our DFT code). The gap with vibrations is from one snapshot, so its difference from the gap at rest is noisy. A gap is at Γ. It passes over one filled level for every 20 anions, and up to as many empty ones that are spread over fewer than ten atoms. The optical permittivity is from r²SCAN in VASP.", "check_against_measurements": {"summary": "Barriers for holes were compared with 18 photoemission values from three groups, mostly of simple oxides on GaN. A change of insulator within one group's values was 0.63 eV off, against 1.03 eV for predicting no change, but among the metal oxides alone it was hardly better than predicting no change. Barriers for electrons failed the same check (1.6 eV off, no better than no change), and oxynitrides, the interface's own dipole and the other properties are unchecked.", "properties": {"barrier for holes": {"bar": "missed, with an error in a change of 0.63 eV, where 0.5 was allowed and predicting no change gives 1.03", "least_change_taken_as_resolved": "0.65 eV"}}, "failed": {"barrier for electrons": "an error in a change of 1.63 eV, against a bar of 0.50 and 1.60 for predicting no change"}}, "known_limit": "Against 12 measured cases on GaN and SiC, ten of this method's conduction edges were within about 0.8 eV, as often high as low. MgO's was about 3 eV too low, and that of an oxide of Al and Ti 1.5 eV too high. So a change in the barrier for electrons between insulators was no better than predicting none.", "caveats": ["By our own rule, a cell is partly crystallised if its cations' strongest Bragg peak is over half a perfect crystal's. Glassy ones have 0.15 to 0.4 of it, and some lie between.", "The hybrid's gaps of these glasses can miss those of real films by about 2 eV either way. Silica's is 9.9 eV against a measured 8.9 (Afanas'ev and Stesmans, 2000), and MgO's barriers on GaN are 2.3 eV for holes and 0.1 for electrons, against a measured 1.2 and 2.8 (Supardan and colleagues, 2019)."], "quench_ps": 13.8, "partly_crystallised": false, "density_g_cm3": 4.308, "optical_permittivity_zz": 3.49, "gap_ev": {"r2scan": 3.663, "hse06": 4.606, "dielectric_dependent_pbe0": 5.656, "dielectric_dependent_pbe0_with_vibrations": 5.636}, "cations": {"Ca": {"anions_around": 5.375, "median_bond_angstrom": 2.345}, "Y": {"anions_around": 5.906, "median_bond_angstrom": 2.274}}, "largest_force_left_ev_angstrom": 0.045, "structure_from_learned_potential": {"lattice_angstrom": [[11.671, 0.0, 0.0], [0.0, 11.671, 0.0], [0.0, 0.0, 11.671]], "sites_fractional": [["Y", 0.4946, 0.0426, 0.5928], ["Y", 0.6022, 0.319, 0.1259], ["O", 0.7605, 0.5546, 0.2372], ["Ca", 0.6376, 0.9081, 0.3833], ["O", 0.7271, 0.3054, 0.2595], ["O", 0.685, 0.9687, 0.9451], ["O", 0.6136, 0.8315, 0.1819], ["Y", 0.81, 0.321, 0.8489], ["O", 0.6735, 0.229, 0.7533], ["Y", 0.5044, 0.9938, 0.1715], ["O", 0.1567, 0.3795, 0.7939], ["O", 0.6886, 0.69, 0.9379], ["Y", 0.6481, 0.1781, 0.3769], ["Y", 0.3781, 0.5465, 0.6268], ["O", 0.923, 0.9972, 0.6514], ["O", 0.9431, 0.6513, 0.6644], ["O", 0.4549, 0.2046, 0.65], ["O", 0.7449, 0.4983, 0.772], ["O", 0.316, 0.9748, 0.5483], ["Y", 0.1449, 0.5372, 0.2796], ["Ca", 0.3134, 0.0195, 0.8802], ["O", 0.4275, 0.3514, 0.1985], ["Y", 0.6528, 0.653, 0.1264], ["O", 0.8862, 0.1373, 0.8418], ["Y", 0.8607, 0.6792, 0.3278], ["O", 0.5127, 0.6905, 0.7359], ["Y", 0.4188, 0.6874, 0.3529], ["O", 0.3752, 0.8545, 0.262], ["O", 0.1512, 0.8392, 0.0676], ["Y", 0.1024, 0.4612, 0.9618], ["Ca", 0.1108, 0.0233, 0.1103], ["Y", 0.8693, 0.4727, 0.595], ["Y", 0.7795, 0.9414, 0.1208], ["Y", 0.1177, 0.3399, 0.6127], ["O", 0.9407, 0.8265, 0.8903], ["O", 0.2766, 0.4041, 0.0133], ["O", 0.5325, 0.3151, 0.4287], ["Y", 0.898, 0.8279, 0.5812], ["O", 0.7823, 0.8089, 0.4402], ["O", 0.5106, 0.7938, 0.4919], ["O", 0.4656, 0.4333, 0.7562], ["Y", 0.554, 0.8287, 0.8913], ["Y", 0.6649, 0.4643, 0.3754], ["Y", 0.3324, 0.2928, 0.7653], ["O", 0.6834, 0.0444, 0.2424], ["O", 0.4499, 0.6737, 0.9926], ["O", 0.4049, 0.1916, 0.8996], ["Y", 0.8395, 0.9616, 0.8213], ["O", 0.2773, 0.0835, 0.2042], ["O", 0.7462, 0.334, 0.5221], ["O", 0.7564, 0.8026, 0.7135], ["O", 0.2016, 0.3626, 0.3054], ["O", 0.0328, 0.4654, 0.5113], ["Y", 0.0075, 0.7266, 0.0565], ["Y", 0.6388, 0.6945, 0.5822], ["Y", 0.324, 0.7858, 0.0913], ["O", 0.5279, 0.5721, 0.2629], ["O", 0.7685, 0.5834, 0.4803], ["O", 0.2448, 0.6591, 0.6839], ["O", 0.1781, 0.1376, 0.9756], ["O", 0.2995, 0.5733, 0.4386], ["Ca", 0.1166, 0.64, 0.5273], ["Y", 0.5795, 0.3398, 0.6202], ["Y", 0.5855, 0.1359, 0.9001], ["Y", 0.4002, 0.5117, 0.1026], ["Y", 0.5703, 0.552, 0.8608], ["O", 0.7146, 0.2505, 0.9941], ["O", 0.4875, 0.9583, 0.7651], ["O", 0.039, 0.6704, 0.3553], ["O", 0.9239, 0.057, 0.1228], ["O", 0.1752, 0.1719, 0.7018], ["O", 0.5422, 0.5329, 0.5303], ["O", 0.0219, 0.6182, 0.8953], ["O", 0.9384, 0.3166, 0.6944], ["O", 0.673, 0.066, 0.5243], ["Y", 0.1047, 0.7467, 0.7701], ["Ca", 0.3611, 0.8208, 0.669], ["Ca", 0.1392, 0.9947, 0.6373], ["Y", 0.3167, 0.9963, 0.3636], ["O", 0.8537, 0.7711, 0.1551], ["O", 0.0601, 0.5581, 0.1194], ["O", 0.4293, 0.9218, 0.0082], ["O", 0.0825, 0.8198, 0.5909], ["O", 0.5798, 0.4799, 0.0331], ["O", 0.3006, 0.3801, 0.5798], ["Y", 0.8415, 0.6653, 0.8236], ["Ca", 0.8174, 0.1646, 0.6249], ["O", 0.9662, 0.3326, 0.9691], ["Ca", 0.8698, 0.238, 0.1205], ["Y", 0.0585, 0.2065, 0.8497], ["Y", 0.3589, 0.3832, 0.3878], ["Y", 0.324, 0.2286, 0.0829], ["O", 0.2172, 0.8912, 0.7838], ["O", 0.5125, 0.1576, 0.0874], ["O", 0.4863, 0.0535, 0.3719], ["O", 0.2961, 0.631, 0.2017]]}, "structure_after_r2scan": {"lattice_angstrom": [[11.634, 0.117, 0.319], [0.117, 12.013, -0.13], [0.319, -0.13, 11.213]], "sites_fractional": [["Y", 0.4792, 0.0504, 0.5738], ["Y", 0.5944, 0.3325, 0.1395], ["O", 0.7436, 0.5497, 0.2429], ["Ca", 0.6335, 0.8926, 0.3863], ["O", 0.7377, 0.289, 0.2533], ["O", 0.6832, 0.972, 0.9523], ["O", 0.5669, 0.7928, 0.224], ["Y", 0.8045, 0.3299, 0.8457], ["O", 0.6768, 0.2212, 0.7528], ["Y", 0.5237, 0.9683, 0.1541], ["O", 0.1557, 0.3801, 0.7772], ["O", 0.6833, 0.6991, 0.9544], ["Y", 0.6336, 0.1517, 0.3299], ["Y", 0.3844, 0.5589, 0.6433], ["O", 0.9035, 0.0014, 0.6353], ["O", 0.9353, 0.6517, 0.6777], ["O", 0.4364, 0.1932, 0.6774], ["O", 0.7625, 0.5084, 0.7939], ["O", 0.3063, 0.9734, 0.5303], ["Y", 0.1391, 0.5154, 0.3257], ["Ca", 0.3462, 0.0404, 0.8511], ["O", 0.4058, 0.358, 0.1919], ["Y", 0.627, 0.6378, 0.1372], ["O", 0.8917, 0.1427, 0.8702], ["Y", 0.8532, 0.6664, 0.3326], ["O", 0.5188, 0.6848, 0.7332], ["Y", 0.4027, 0.71, 0.3382], ["O", 0.3459, 0.8681, 0.243], ["O", 0.1547, 0.8221, 0.0241], ["Y", 0.0934, 0.4596, 0.9588], ["Ca", 0.1208, 0.0186, 0.0467], ["Y", 0.88, 0.478, 0.6127], ["Y", 0.824, 0.9174, 0.098], ["Y", 0.1572, 0.3415, 0.5681], ["O", 0.9294, 0.8517, 0.8918], ["O", 0.2761, 0.3992, 0.9891], ["O", 0.542, 0.3055, 0.4135], ["Y", 0.8914, 0.8224, 0.5954], ["O", 0.7694, 0.7901, 0.4564], ["O", 0.4997, 0.7766, 0.4909], ["O", 0.4752, 0.4376, 0.7702], ["Y", 0.5786, 0.8335, 0.8554], ["Y", 0.6889, 0.437, 0.391], ["Y", 0.3326, 0.3169, 0.8034], ["O", 0.6982, 0.9937, 0.2279], ["O", 0.4457, 0.6609, 0.9898], ["O", 0.4272, 0.2037, 0.9267], ["Y", 0.8362, 0.9845, 0.8166], ["O", 0.2424, 0.0913, 0.1817], ["O", 0.7452, 0.3474, 0.5437], ["O", 0.7442, 0.8097, 0.7317], ["O", 0.2212, 0.358, 0.3762], ["O", 0.0454, 0.479, 0.506], ["Y", 0.0601, 0.6931, 0.1282], ["Y", 0.6378, 0.6821, 0.5708], ["Y", 0.3293, 0.7902, 0.066], ["O", 0.4857, 0.5588, 0.263], ["O", 0.7798, 0.5697, 0.4868], ["O", 0.2461, 0.6742, 0.7136], ["O", 0.1943, 0.163, 0.931], ["O", 0.2941, 0.5917, 0.4516], ["Ca", 0.1166, 0.6522, 0.5616], ["Y", 0.5625, 0.3242, 0.6212], ["Y", 0.601, 0.144, 0.9184], ["Y", 0.3787, 0.515, 0.0932], ["Y", 0.5802, 0.5577, 0.8639], ["O", 0.7075, 0.2633, 0.9991], ["O", 0.4891, 0.9462, 0.7305], ["O", 0.0371, 0.674, 0.3476], ["O", 0.9419, 0.0435, 0.112], ["O", 0.1371, 0.1774, 0.6371], ["O", 0.5443, 0.5183, 0.525], ["O", 0.0265, 0.6321, 0.9356], ["O", 0.9298, 0.3157, 0.6908], ["O", 0.6579, 0.0823, 0.5032], ["Y", 0.1129, 0.7805, 0.8229], ["Ca", 0.3555, 0.8271, 0.654], ["Ca", 0.1298, 0.9956, 0.6287], ["Y", 0.2989, 0.0143, 0.3417], ["O", 0.8817, 0.7594, 0.1642], ["O", 0.0725, 0.5109, 0.1499], ["O", 0.4406, 0.9218, 0.9865], ["O", 0.0743, 0.8226, 0.6226], ["O", 0.5721, 0.4795, 0.0355], ["O", 0.338, 0.39, 0.5924], ["Y", 0.8525, 0.6777, 0.8558], ["Ca", 0.813, 0.1743, 0.5979], ["O", 0.9586, 0.3422, 0.9588], ["Ca", 0.8729, 0.218, 0.0924], ["Y", 0.0552, 0.2219, 0.8126], ["Y", 0.3951, 0.4188, 0.3891], ["Y", 0.3168, 0.2313, 0.0877], ["O", 0.2174, 0.9241, 0.7909], ["O", 0.5351, 0.1529, 0.1321], ["O", 0.479, 0.0374, 0.3523], ["O", 0.2646, 0.6467, 0.1845]]}, "run_times": ["r²SCAN and HSE06 on the channel's crystal in our DFT code (4 atoms): 11 s on 16 vCPUs (Intel Xeon).", "melt, quench and vibrations of the glass with PET-MAD, 6 runs (96 atoms): 1,374 to 2,374 s each on 4 vCPUs (AMD EPYC).", "r²SCAN relaxation of the glass in our DFT code, 6 runs (96 atoms): 204 to 622 s each on 16 vCPUs (AMD EPYC, Intel Xeon).", "levels of the glass in our DFT code, once with HSE06 and twice with dielectric-dependent PBE0, 6 runs (96 atoms): 176 to 250 s each on 16 vCPUs (AMD EPYC).", "melt and quench of the insulator on the channel with PET-MAD, 10 runs (285 atoms): 653 to 2,272 s each on 16 vCPUs (AMD EPYC, Intel Xeon).", "r²SCAN relaxation of the stack in our DFT code, 10 runs (375 atoms): 393 to 1,110 s each on 16 vCPUs (AMD EPYC, Intel Xeon)."]}